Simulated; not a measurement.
{"molecule": "SiMeF3", "what": "The cross section and rate for the ionisation of trifluoro(methyl)silane by electrons, with its polarisability, in the gas", "formula": "CH3F3Si", "ligands": {"Me": "methyl"}, "about": "Each species is calculated as one molecule in vacuum, in its lowest form found. Molecules are chosen to fill series, and some have never been made.", "series": ["The ions of MMeF3, in the gas", "The ions of SiF3X, in the gas", "The ions of SiMeX3, in the gas", "The ions of SiMe₄₋ₙFₙ, in the gas", "The ions of SiMeFₙ, in the gas"], "method": {"structure": "The lowest form found of the neutral, a singlet, from starts that the learned potential OrbMol-v2 proposed. It was relaxed in ωB97X-D3(BJ), in PySCF.", "cross_section": "The binary-encounter-Bethe (BEB) model of Kim and Rudd (Phys. Rev. A 50, 3954), a formula with no fitted constant, on the binding and kinetic energies of Hartree–Fock orbitals from PySCF 2.15.1. Those are in def2-TZVP. The level with the largest share (96%) of the orbital that ωB97X-D3(BJ)'s ion lacks is moved to ωB97M-V's vertical ionisation energy, as is any that lies above that, and the others keep Hartree–Fock's energies, which are often too deep. The rates depend strongly on those levels, so they're rougher than the peak. It's the total over all the ions that a collision gives, but leaves out excitation followed by autoionisation. Orbitals of like energies are listed together. Atoms beyond Ne have that basis uncontracted, and SBKJC core potentials, after Huo and Kim (Chem. Phys. Lett. 319, 576). Ionisation from those cores is left out.", "on_G₀W₀'s_levels": "The same sum, on ωB97X-D3(BJ)'s orbitals in that basis, with their binding energies from PySCF's G₀W₀ (density-fitted, by analytic continuation), and with no level moved. Each estimates a band of the photoelectron spectrum, without spin–orbit coupling, though beyond about 20 eV a real band often breaks up into satellites. Levels that DFT puts deeper than 40 eV only keep DFT's energies, and are marked so. A level's make-up is Löwdin's, in the free atoms' orbitals.", "dipole_and_polarisability": "ωB97M-V without its VV10 term, in PySCF, with all electrons in x2c-TZVPPall and diffuse functions. The polarisability is the electronic part alone, from the dipole in small static fields."}, "checks_against_measurements": ["On 13 measured peak cross sections of main-group molecules (etchants, CO2 and halides of Si, Ga, Ge and Sn), BEB on Hartree–Fock's levels is off by a mean of 1.54 Å² (20.6%), and it misses the limits that were set beforehand (20% in values, 50% in their differences, and 85% of those with the right sign). Its mean signed error is -9.8%, and its largest is 3.71 Å². Its differences between related molecules are 38% off, and 10 of the 11 that are clearly not zero have the right sign. On those 13, BEB on G₀W₀'s levels is off by 22.7%, and misses the limits too. On 7 more (alcohols, oxides of nitrogen and C2H2), which are too few to judge, the two are off by 12.5% and 20.6%, or 16.1% and 19.5% with a rough value for SiMe4.", "The rates, and the cross sections away from the peak, aren't checked.", "On 240 measured photoelectron bands up to 20 eV, of 50 small closed-shell molecules with no metal (matched in order), G₀W₀ is off by a mean of 0.24 eV (1.6%) and at most 1.0 eV, which passes the limit of 3% that was set beforehand. On 58 measured first bands of closed shells, many with heavy atoms, G₀W₀ is off by a mean of 0.15 eV (1.3%) and at most 0.5 eV, which passes the limit of 3% that was set beforehand. Radicals' aren't checked.", "On 16 measured polarisabilities (of hydrides, halides, three metallocenes and OsO4), ωB97M-V is off by a mean of 0.31 Å³ (3.6%), which passes the limit of 6% that was set beforehand, as do its trends. It had no case like this one, so this counts as unchecked."], "vertical_ionisation_energy_eV": {"ωB97M-V": 13.1, "PBE0-D3(BJ)": 12.9, "r²SCAN-D4": 12.64, "B2GP-PLYP-D3(BJ)": 13.14, "CCSD(T)": 13.26}, "Hartree–Fock_orbitals_[binding_eV,kinetic_eV,electrons]": [[14.2, 38.0, 2, "moved to the ionisation energy"], [15.9, 29.2, 4], [17.6, 88.3, 2], [18.1, 83.5, 4], [18.8, 81.1, 4], [19.4, 72.0, 2], [20.2, 76.8, 4], [22.1, 68.5, 2], [26.8, 32.9, 2], [43.8, 102.5, 6], [305.8, 435.8, 2], [715.9, 1013.4, 6]], "BEB_cross_section_Å²": {"15 eV": 0.12, "20 eV": 0.94, "30 eV": 3.39, "50 eV": 6.02, "70 eV": 7.05, "100 eV": 7.43, "200 eV": 6.6, "500 eV": 4.25, "1000 eV": 2.68}, "its_peak": {"eV": 103, "Å²": 7.43}, "BEB_rate_coefficient_for_Maxwellian_electrons_m³_per_s": {"kT = 2 eV": {"value": 2.3e-17, "with_the_methods'_highest_and_lowest_ionisation_energies": [2.1e-17, 2.7e-17]}, "kT = 3 eV": {"value": 3.5e-16, "with_the_methods'_highest_and_lowest_ionisation_energies": [3.4e-16, 3.9e-16]}, "kT = 5 eV": {"value": 3.9e-15, "with_the_methods'_highest_and_lowest_ionisation_energies": [3.9e-15, 4.2e-15]}, "kT = 10 eV": {"value": 3.2e-14, "with_the_methods'_highest_and_lowest_ionisation_energies": [3.1e-14, 3.3e-14]}}, "on_G₀W₀'s_levels": {"G₀W₀_levels_[binding_eV,kinetic_eV,electrons,make-up]": [[13.4, 45.3, 2, "56% C 2p, 25% F 2p"], [15.2, 49.2, 4, "38% C 2p, 35% F 2p"], [15.6, 90.4, 2, "100% F 2p"], [16.2, 67.1, 4, "67% F 2p"], [16.8, 80.7, 4, "97% F 2p"], [17.4, 66.9, 2, "76% F 2p"], [18.3, 76.3, 4, "87% F 2p"], [20.1, 67.5, 2, "72% F 2p"], [23.9, 33.7, 2, "50% C 2s, 33% H 1s"], [37.7, 105.7, 4, "88% F 2s"], [38.5, 96.9, 2, "82% F 2s"], [279.8, 435.4, 2, "99% C 1s", "DFT's"], [674.0, 1012.8, 6, "100% F 1s", "DFT's"]], "BEB_cross_section_Å²": {"15 eV": 0.0876, "20 eV": 1.29, "30 eV": 4.04, "50 eV": 6.9, "70 eV": 7.99, "100 eV": 8.38, "200 eV": 7.41, "500 eV": 4.74, "1000 eV": 2.98}, "its_peak": {"eV": 102, "Å²": 8.38}, "BEB_rate_coefficient_for_Maxwellian_electrons_m³_per_s": {"kT = 2 eV": 2.6e-17, "kT = 3 eV": 4.3e-16, "kT = 5 eV": 4.8e-15, "kT = 10 eV": 3.8e-14}, "agreement": "Its first level, at 13.37 eV, is 2% above ωB97M-V's vertical ionisation energy. Its peak is 13% above that on Hartree–Fock's levels, and its rate at kT = 3 eV is 23% above theirs."}, "in_ωB97M-V": {"dipole_moment_D": 2.41, "mean_polarisability_Å³": 5.3}, "atoms_in_ωB97X-D3(BJ)_Å": "Si 0.000 0.000 0.000; C -1.114 0.528 1.354; H -1.583 -0.340 1.823; H -1.900 1.181 0.968; H -0.554 1.074 2.117; F 0.695 1.238 -0.705; F 1.157 -0.947 0.527; F -0.782 -0.798 -1.123", "run_times": ["ωB97X-D3(BJ) relaxations of a neutral species, with its vibrations, and its single points in four functionals and with spin–orbit coupling, and its ions at that structure, its Hartree–Fock orbitals and its dipole in small fields, in PySCF (8 atoms): 278 s on 4 vCPUs (AMD EPYC).", "ωB97X-D3(BJ) single points of a neutral and its cation, with the neutral's Hartree–Fock orbitals and G0W0 levels, in PySCF (8 atoms): 25 s on 4 vCPUs (AMD EPYC)."]}